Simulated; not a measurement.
{"formula": "YRuH5", "space_group": "Immm", "property": "orbital make-up of the electronic states", "method": {"name": "r²SCAN, with Löwdin's projections of the states", "program": "our DFT code", "known_error": "In our tests on 61 crystals, our DFT code and VASP agreed within 0.05 eV on a centre and 1 point on a share nine times in ten, but another choice of orbitals often changes a share by 10 to 60% of itself, and typically moves a centre by 0.1 eV, or by 0.3 for an early metal's d and 0.7 for a metal's p."}, "notes": ["Our DFT code projects the states on free atoms' orbitals, made orthogonal by Löwdin's method, and our own script averages over energy, so counts and shares are approximate.", "A shell's centre is the mean energy of the middle 80% of its filled states, over all its element's atoms, and its marks are the means around their 10% and 90% points. Its count includes its share of the bonds, so a formally empty shell has one too.", "Energies are from the valence-band top, and states are counted down to −12 eV, or −17 for Y 4d. A shell may have gaps between its marks, so its centre is a mean and needn't be a level. Weight in a distant band can pull a mark far out, and the centre too.", "The shares of the highest filled and the lowest empty state are means over any states that are degenerate with them. Those within 0.3 eV can differ, since a flatter band nearby can outweigh that state.", "The rest of the states lies in shells that aren't named, such as most elements' outer s, or in no orbital, as between the atoms. Most metals' empty p shells aren't projected on, so their neighbours' counts and shares take in part of that weight.", "The d shell of Y is wide enough to take in part of the neighbours' states, so its weight in the filled states can be too high."], "caution": "The crystal's structure or ground state is in some doubt; see the notes after the results.", "values": {"filled_shells": {"Y 4d": {"electrons_per_atom": 1.7, "centre_eV": -3.42, "lower_mark_eV": -5.9, "upper_mark_eV": -1.2}, "Ru 4d": {"electrons_per_atom": 7.5, "centre_eV": -1.99, "lower_mark_eV": -5.6, "upper_mark_eV": -0.6}, "H 1s": {"electrons_per_atom": 1.1, "centre_eV": -4.27, "lower_mark_eV": -6.6, "upper_mark_eV": -1.5}}, "shares_within_0.3_eV_of_the_valence_band_top_percent": {"Ru 4d": 72, "H 1s": 25, "Y 4d": 2, "the rest": 2}, "shares_within_0.3_eV_of_the_conduction_band_bottom_percent": {"Ru 4d": 77, "H 1s": 7, "Y 4d": 6, "the rest": 10}, "shares_of_the_highest_filled_state_percent": {"H 1s": 97, "the rest": 3}, "shares_of_the_lowest_empty_state_percent": {"Ru 4d": 80, "Y 4d": 10, "H 1s": 2, "the rest": 8}}, "structure": {"cell": {"a": 3.552, "b": 4.881, "c": 6.956}, "sites": [["Y", "2a", 0, 0, 0], ["Ru", "2c", 0.5, 0.5, 0], ["H", "2d", 0.5, 0, 0.5], ["H", "8l", 0, 0.2559, 0.3383]], "relaxed_in": "r²SCAN", "starting_structure": "a calculated one from the Alexandria database"}, "ground_state": {"method": "r²SCAN", "program": "our DFT code", "energy_above_hull_meV_per_atom": 41, "magnetic_order": "none"}, "notes_on_the_results": {"notes": ["The remaining notes are on the crystal's structure and ground state.", "In r²SCAN, a gap as narrow as this crystal's is often half the real one, or less."]}, "run_times": {"this_property": ["Our DFT code, r²SCAN single point with density of states (7 atoms, 10×10×10 k-mesh, 19×19×19 k-mesh for the density of states): 12 s on 16 vCPUs (Intel Xeon)."]}}